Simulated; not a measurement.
{"formula": "La2O2Se", "space_group": "P-3m1", "property": "electronic permittivity and Born charges", "method": {"name": "HSE06 perturbation theory, with the ions held, on the structure from r²SCAN", "program": "dft", "known_error": "In our tests of HSE06 on 19 crystals without moments, the electronic permittivity was typically 2% from the measured one, and at worst 35% too low."}, "notes": ["The indices and the reflectance, at normal incidence, hold well below the gap and above the vibrations, and the polarisability is by Clausius and Mossotti's relation. A single permittivity is a mean over directions, and the single index and the reflectance follow from the mean electronic permittivity. The principal indices are listed lowest first, and the birefringence is their spread.", "Tensors have x along a and y in the plane of a and b, and a Born tensor is that of the atom at its site's listed position, with a row for each direction of the field.", "The structure's stability wasn't tested in HSE06.", "The remaining notes are on the crystal's structure and ground state.", "The gap in r²SCAN is typically 20 to 30% too narrow, by our tests."], "values": {"electronic_permittivity": 4.89, "refractive_index": 2.21, "principal_refractive_indices": [2.203, 2.203, 2.23], "birefringence": 0.027, "reflectance_below_the_gap": 0.142, "electronic_polarisability_Å3_per_formula_unit": 14.0, "electronic_permittivity_tensor": [[4.85, 0, 0], [0, 4.85, 0], [0, 0, 4.97]], "born_charges_e": [{"site": "La", "mean": 4.02, "tensor": [[3.88, 0, 0], [0, 3.88, 0], [0, 0, 4.31]]}, {"site": "O", "mean": -2.89, "tensor": [[-2.79, 0, 0], [0, -2.79, 0], [0, 0, -3.07]]}, {"site": "Se", "mean": -2.27, "tensor": [[-2.17, 0, 0], [0, -2.17, 0], [0, 0, -2.47]]}]}, "structure": {"cell": {"a": 4.093, "c": 7.172}, "sites": [["La", "2d", "1/3", "2/3", 0.2885], ["O", "2d", "1/3", "2/3", 0.6236], ["Se", "1a", 0, 0, 0]], "relaxed_in": "r²SCAN", "starting_structure": "a measured one from the Crystallography Open Database"}, "ground_state": {"method": "r²SCAN", "program": "dft", "energy_above_hull_meV_per_atom": 0, "magnetic_order": "none"}, "run_times": {"this_property": ["HSE06 single point (5 atoms, 75 k-points): 8 s on 16 vCPUs (AMD EPYC).", "HSE06 DFPT permittivity and Born charges with their ground state (5 atoms, 75 k-points, 144-point k-mesh for the field's response in a reduced basis, 18-point k-mesh for the exact exchange in that response): 4.1 min on 16 vCPUs (AMD EPYC).", "Together these used 67 vCPU-minutes."]}}